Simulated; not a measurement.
{"formula": "LaY4As5", "space_group": "C2/m", "property": "relaxed structure and formation energy", "method": {"name": "r²SCAN+rVV10", "program": "dft"}, "notes": ["A learned potential took the relaxation's first steps, and DFT finished it. No distortion of lower symmetry was looked for, except any that an order of spins or orbitals brings, so the crystal may be unstable against one.", "The hull is built from a list of measured and predicted phases of these elements, in the same method. Most of those were relaxed by a learned potential and then loosely by DFT, which in a few left the potential's cell as it was.", "In our tests the cohesive energies of 22 transition metals missed by 0.4 eV per atom on average, and a compound carries its elements' errors in proportion.", "The states at the Fermi level are averaged over about 0.1 eV.", "A label such as Y1 counts that element's sites, in the structure's order.", "Our list of phases has no other structure of this formula, so none was compared."], "values": {"formation_energy_eV_per_atom": -1.818, "energy_above_hull_meV_per_atom": 14, "cohesive_energy_eV_per_atom": 5.51, "band_gap_eV": 0.0, "states_at_fermi_level_per_eV_per_atom": 0.07, "unenhanced_sommerfeld_coefficient_mJ_per_K2_per_mol_of_atoms": 0.17, "density_g_per_cm3": 5.67, "volume_Å3_per_atom": 25.43, "magnetic_order": "none", "dimensions_of_bonding": 3, "is_polar": false, "nearest_neighbours_Å": {"Y–As": 2.89, "La–As": 3.0}, "neighbours": {"La": "6 As (2 at 3.00 and 4 at 3.01 Å) [LaAs₆ octahedron]", "Y1": "6 As at 2.90 to 2.96 Å [YAs₆ octahedron]", "Y2": "6 As (1 at 2.89, 2 at 2.92 and 3 at 2.94 Å) [YAs₆ octahedron]", "As1": "6 Y at 2.92 Å", "As2": "5 Y (1 at 2.89, 2 at 2.93 and 2 at 2.94 Å) and 1 La at 3.00 Å", "As3": "4 Y (2 at 2.90, 1 at 2.94 and 1 at 2.96 Å) and 2 La at 3.01 Å"}, "lowest_mixture_of_other_formulas": [{"formula": "YAs", "space_group": "Fm-3m", "share_of_atoms": 0.8, "formation_energy_eV_per_atom": -1.831, "structure_is_from": "the Materials Project"}, {"formula": "LaAs", "space_group": "Fm-3m", "share_of_atoms": 0.2, "formation_energy_eV_per_atom": -1.834, "structure_is_from": "the Materials Project"}], "energy_above_that_mixture_meV_per_atom": 14}, "structure": {"cell": {"a": 13.79, "b": 4.158, "c": 10.191, "beta": 119.48}, "sites": [["La", "2a", 0, 0, 0], ["Y", "4i", 0.2006, 0, 0.7958], ["Y", "4i", 0.4016, 0, 0.5998], ["As", "2c", 0, 0, 0.5], ["As", "4i", 0.2029, 0, 0.3075], ["As", "4i", 0.395, 0, 0.1044]], "relaxed_in": "r²SCAN+rVV10", "before_relaxation": {"source": "a calculated one from the Alexandria database", "space_group": "C2/m", "cell": {"a": 13.838, "b": 4.178, "c": 10.234, "beta": 119.48}, "sites": [["La", "2a", 0, 0, 0], ["Y", "4i", 0.2006, 0, 0.7958], ["Y", "4i", 0.4018, 0, 0.6], ["As", "2c", 0, 0, 0.5], ["As", "4i", 0.2027, 0, 0.3072], ["As", "4i", 0.3951, 0, 0.104]]}}, "notes_on_the_results": {"notes": ["Through its 6 As, La shares edges with 2 La and 10 Y, and corners with 6 Y. Through its 6 As, Y1 shares edges with 3 La and 9 Y, and corners with 2 La and 4 Y (Y–As–Y 176 to 180°). Through its 6 As, Y2 shares edges with 2 La and 10 Y, and corners with 1 La and 5 Y (Y–As–Y 176 to 180°).", "The formation energy is relative to double hcp La, hcp Y (ferromagnetic in r²SCAN+rVV10, unlike the real metal; the moments lower that metal by about 40 meV per Y atom) and grey As.", "The relaxed crystal is itself among the listed phases, one from Alexandria.", "No lower state came from starting with parallel spins.", "It has no gap, as the valence and conduction bands overlap, by at least 0.45 eV."], "on_the_method": {"known_error": "On compounds with a large volume per atom in our tests, it missed measured formation enthalpies by 0.06 eV per atom and volumes by 1.7% on average. Its competing phases and elements may have used any of our builds. Put on one zero, their energies agreed within 0.13 meV per atom in nine of ten, but about one magnetic run in fifty ended in another state."}}, "run_times": {"relaxation_and_ground_state": ["The learned potential PET-MAD, first guess at the structure, which DFT may not use (10 atoms): 13 s on 4 vCPUs (AMD EPYC).", "r²SCAN+rVV10 single point, 2 runs (10 atoms): 11 s (36 k-points, spin-polarised) and 11 s (144 k-points, light settings) on 4 vCPUs (AMD EPYC).", "r²SCAN+rVV10 single point, 3 runs (10 atoms): from 9 s (144 k-points, spin-polarised, light settings) to 15 s (400 k-points) on 16 vCPUs (AMD EPYC), summing to 35 s.", "r²SCAN+rVV10 relaxation (10 atoms, 144 k-points, 4 steps): 12 s on 16 vCPUs (AMD EPYC).", "r²SCAN+rVV10 single point with band energies, 2 runs (10 atoms, 200 k-points): 9 s (bands at 17 k-points) and 17 s (bands at 239 k-points) on 16 vCPUs (AMD EPYC).", "Together these used 22 vCPU-minutes."]}}